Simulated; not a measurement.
{"formula": "CaNi2O4", "space_group": "P2/c", "property": "magnetic ordering temperature, exchange couplings and magnons", "method": {"name": "r²SCAN+U (U = 2.4 eV on Ni) fit to collinear orders' energies, with a classical Monte Carlo", "program": "The DFT code and UppASD 6.0.2", "known_error": "On oxides and fluorides with a U it was mostly too low, and came within a quarter of the measured ordering temperature for 7 of 9 in our first test but only 1 of 11 in a second, where it gave 0.1 to 2 times the measured one, and it was far too high for a ferromagnetic iodide."}, "notes": ["These values belong to the calculated collinear order, which may well not be the real one, and another order would have others.", "The couplings are from the energies of collinear orders, with the relaxed crystal held. 82 runs were made, in cells of up to 56 atoms. The k-meshes have 32 to 60 points.", "The model leaves out anisotropy, which can hold a collinear order against a small gain.", "The Curie–Weiss temperature is much rougher than an ordering temperature, and can have the wrong sign where couplings compete.", "A coupling's neighbours are the number of such pairs that an atom of its first site has, on average.", "With the same couplings, quantum spins S would have mean-field and Curie–Weiss temperatures (S + 1)/S times as large as these classical ones.", "With a U the couplings and magnons may still be too strong. Classical spins order too low, which can hide that in the temperature.", "An element's sites are numbered as they come in the structure.", "The remaining notes are on the crystal's structure and ground state.", "In our tests on oxides, the gap in r²SCAN with a U missed measured ones by 0.5 eV on average, and was about as often too wide as too narrow.", "r²SCAN+U can choose the wrong magnetic order, or give one to a crystal that really has none."], "caution": "Some of these results are doubtful; see the notes after them.", "values": {"curie_temperature_K": null, "mean_field_temperature_K": null, "curie_weiss_temperature_K": 10, "model_keeps_the_order": false, "magnon_bandwidth_meV": null, "mean_spins_with_what_they_induce_μB": {"Ni1": 1.0, "Ni2": 1.0, "Ni3": 1.0}, "chief_couplings": [{"pair": "Ni1–Ni3", "distance_Å": 2.85, "neighbours": 2, "spins": "opposed", "J_meV": -0.58}, {"pair": "Ni1–Ni3", "distance_Å": 2.89, "neighbours": 2, "spins": "opposed", "J_meV": 0.33}, {"pair": "Ni1–Ni3", "distance_Å": 5.05, "neighbours": 2, "spins": "opposed", "J_meV": 0.05}, {"pair": "Ni1–Ni3", "distance_Å": 5.96, "neighbours": 2, "spins": "opposed", "J_meV": 0.06}, {"pair": "Ni1–Ni3", "distance_Å": 6.31, "neighbours": 2, "spins": "opposed", "J_meV": 0.08}, {"pair": "Ni2–Ni3", "distance_Å": 2.86, "neighbours": 2, "spins": "parallel", "J_meV": 0.4}, {"pair": "Ni2–Ni3", "distance_Å": 2.89, "neighbours": 2, "spins": "parallel", "J_meV": 1.81}, {"pair": "Ni2–Ni3", "distance_Å": 6.12, "neighbours": 2, "spins": "parallel", "J_meV": 0.08}, {"pair": "Ni2–Ni3", "distance_Å": 6.15, "neighbours": 2, "spins": "parallel", "J_meV": -0.03}, {"pair": "Ni3–Ni3", "distance_Å": 2.92, "neighbours": 1, "spins": "parallel", "J_meV": -1.09}, {"pair": "Ni3–Ni3", "distance_Å": 2.94, "neighbours": 1, "spins": "parallel", "J_meV": -1.55}, {"pair": "Ni3–Ni3", "distance_Å": 4.94, "neighbours": 2, "spins": "parallel", "J_meV": 0.11}, {"pair": "Ni3–Ni3", "distance_Å": 5.25, "neighbours": 1, "spins": "parallel", "J_meV": 0.06}, {"pair": "Ni3–Ni3", "distance_Å": 5.61, "neighbours": 1, "spins": "parallel", "J_meV": 0.22}, {"pair": "Ni3–Ni3", "distance_Å": 5.71, "neighbours": 1, "spins": "parallel", "J_meV": 1.39}, {"pair": "Ni3–Ni3", "distance_Å": 5.71, "neighbours": 1, "spins": "parallel", "J_meV": 0.13}, {"pair": "Ni3–Ni3", "distance_Å": 5.97, "neighbours": 2, "spins": "parallel", "J_meV": 0.07}, {"pair": "Ni3–Ni3", "distance_Å": 7.21, "neighbours": 2, "spins": "parallel", "J_meV": -0.03}, {"pair": "Ni1–Ni2", "distance_Å": 2.92, "neighbours": 2, "spins": "opposed", "J_meV": -0.78}, {"pair": "Ni1–Ni2", "distance_Å": 5.43, "neighbours": 2, "spins": "opposed", "J_meV": 0.25}, {"pair": "Ni1–Ni2", "distance_Å": 5.74, "neighbours": 2, "spins": "opposed", "J_meV": -0.66}, {"pair": "Ni1–Ni2", "distance_Å": 7.34, "neighbours": 2, "spins": "opposed", "J_meV": 0.05}, {"pair": "Ni1–Ni1", "distance_Å": 4.94, "neighbours": 2, "spins": "parallel", "J_meV": -0.19}, {"pair": "Ni1–Ni1", "distance_Å": 5.84, "neighbours": 2, "spins": "parallel", "J_meV": 1.44}, {"pair": "Ni1–Ni1", "distance_Å": 6.36, "neighbours": 2, "spins": "parallel", "J_meV": 0.15}, {"pair": "Ni2–Ni2", "distance_Å": 5.84, "neighbours": 2, "spins": "parallel", "J_meV": 1.86}, {"pair": "Ni2–Ni2", "distance_Å": 5.97, "neighbours": 2, "spins": "parallel", "J_meV": 0.12}, {"pair": "Ni2–Ni2", "distance_Å": 6.36, "neighbours": 2, "spins": "parallel", "J_meV": 0.17}]}, "structure": {"cell": {"a": 5.841, "b": 4.942, "c": 11.937, "beta": 114.85}, "sites": [["Ca", "2e", 0, 0.1371, 0.25], ["Ca", "2f", 0.5, 0.5273, 0.25], ["Ni", "2a", 0, 0, 0], ["Ni", "2d", 0.5, 0, 0], ["Ni", "4g", 0.2419, 0.496, 0.9916], ["O", "4g", 0.1159, 0.3224, 0.0986], ["O", "4g", 0.1958, 0.1732, 0.9038], ["O", "4g", 0.3029, 0.1838, 0.586], ["O", "4g", 0.3863, 0.3281, 0.397]], "relaxed_in": "r²SCAN+U (U = 2.4 eV on Ni)", "starting_structure": "a calculated one from the Materials Project"}, "ground_state": {"method": "r²SCAN+U", "program": "dft", "energy_above_hull_meV_per_atom": 7, "magnetic_order": "ferrimagnetic", "kind_of_order_is_decided_in_this_method": false}, "notes_on_the_results": {"notes": ["They are fitted to E = −Σ J e·e over pairs of unit vectors, so a positive J favours parallel spins. There are 44 couplings, out to 7.5 Å, which take in those of longer bonds. Of the couplings, 16 are too small to tell from none, and taken as none. The fit has no separate term for 4 bonds within that reach. The fit misses the energies by 0.05 meV per spin, where those energies span 5.7 meV per spin. One of the orders lies 0.72 meV per spin below the calculated order.", "All of one atom's couplings add up to: Ni1 +5.16, Ni2 +11.1, Ni3 +1.79 meV. In such a sum each counts as positive where it favours this order. In the model, parallel spins lie 1.2 meV per spin above this order, with the structure held.", "Cooled in UppASD, the model ends in a spiral or canted state, 0.72 meV per spin below this order. That gain is 22.4% of the cooled state's energy. In that state the Ni3–Ni3 pairs at 2.92 Å that are parallel in this order have a mean cosine of −0.88, and the Ni3–Ni3 pairs at 2.94 Å that are parallel in this order have a mean cosine of −0.88.", "In a classical Monte Carlo (UppASD) the cooled state orders at 15 K, against 27 K in mean field. Since that state isn't the collinear order that was calculated, neither of its temperatures is given as a value. In one direction its order has next to no stiffness, since its layers or chains are hardly coupled or since couplings cancel, and a lone layer or chain of such spins never quite orders. So the Monte Carlo's figure is only an estimate: the temperature at which the order spreads across the finite sample that was simulated, or across one of its layers. Whether and where the real crystal orders would depend on its anisotropy and on quantum fluctuations, which are left out. In a ferrimagnet the Curie–Weiss temperature describes only the susceptibility far above the transition, and says little about the transition itself.", "The remaining notes are on the crystal's structure and ground state.", "The magnetic order is undecided, since the lowest states are too close to rank with confidence."]}, "run_times": {"this_property": ["r²SCAN+U single point, 82 runs (spin-polarised): from 27 s (28 atoms, 60 k-points) to 5.5 min (56 atoms, 45 k-points) on 16 vCPUs (AMD EPYC), summing to 2.7 h.", "UppASD, classical Heisenberg Monte Carlo temperature scan with the model's ground state (8 spins and 88 couplings per cell, supercells of some thousands of spins): 56 s on 16 vCPUs (AMD EPYC).", "Together these used 44 vCPU-hours."]}}